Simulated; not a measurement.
{"formula": "HfTa4Ru5", "space_group": "P4/mmm", "property": "electric field gradients and quadrupole couplings", "method": {"name": "r²SCAN", "program": "dft", "known_error": "In our tests on 74 crystals, none a known magnet or with a U, 83 quadrupole couplings lay typically 10% from the measured ones, but small ones can be far off, and in four salts with nearly degenerate d orbitals Fe's Mössbauer splittings were mostly 1.6 to 3 times too large."}, "notes": ["The gradients are for atoms at rest. Vzz is the tensor's principal value of largest size. A coupling is the size of eQVzz/h, for the isotope's tabulated quadrupole moment Q (Stone, IAEA, INDC(NDS)-0833, 2021). A site's number counts its element's sites in the structure's order.", "Spin–orbit coupling is left out, which can move the gradients at and beside Hf and Ta. In our tests it moved some heavy elements' by next to nothing, and Bi's in Bi₂Se₃ by over half.", "The gradients are those of the magnetic state, whose order, uneven filling of the orbitals or slight distortion can give a site a gradient or an asymmetry that the structure's symmetry forbids. Where it makes a site's atoms differ, the largest is given. An NQR line leaves out the hyperfine field of that order, which would split it."], "caution": "Some of these results are doubtful; see the notes after them.", "values": {"sites": {"Hf": {"Vzz_1e21_V_per_m2": -3.73, "asymmetry": 0.0, "Vzz_axis": "along c", "isotope": "177Hf", "quadrupole_coupling_size_MHz": 304, "highest_NQR_line_MHz": 65.1}, "Ta1": {"Vzz_1e21_V_per_m2": null}, "Ta2": {"Vzz_1e21_V_per_m2": 1.83, "asymmetry": 0.0, "isotope": "181Ta", "quadrupole_coupling_size_MHz": 140, "highest_NQR_line_MHz": 30.0}, "Ru1": {"Vzz_1e21_V_per_m2": 0.63, "asymmetry": 0.0, "isotope": "101Ru", "quadrupole_coupling_size_MHz": 7.05, "highest_NQR_line_MHz": 2.11}, "Ru2": {"Vzz_1e21_V_per_m2": 4.36, "asymmetry": 0.0, "isotope": "101Ru", "quadrupole_coupling_size_MHz": 48.5, "highest_NQR_line_MHz": 14.6}, "Ru3": {"Vzz_1e21_V_per_m2": -0.18, "asymmetry": 0.0, "isotope": "101Ru", "quadrupole_coupling_size_MHz": 2.03, "highest_NQR_line_MHz": 0.609}}}, "structure": {"cell": {"a": 3.086, "c": 16.758}, "sites": [["Hf", "1a", 0, 0, 0], ["Ta", "2g", 0, 0, 0.2005], ["Ta", "2g", 0, 0, 0.4002], ["Ru", "1d", 0.5, 0.5, 0.5], ["Ru", "2h", 0.5, 0.5, 0.106], ["Ru", "2h", 0.5, 0.5, 0.3003]], "relaxed_in": "r²SCAN", "starting_structure": "a calculated one from the Alexandria database"}, "ground_state": {"method": "r²SCAN", "program": "dft", "energy_above_hull_meV_per_atom": 75, "magnetic_order": "ferrimagnetic"}, "notes_on_the_results": {"notes": ["In 10²¹ V/m², Vzz comes out as +0.81 (asymmetry 0.00) at Ta1. That isn't given as a value, since it changes much with the k-points.", "At Hf, a coarser mesh of k-points changes the gradient by 12%.", "At Ta2, Ru1, Ru2 and Ru3, a coarser mesh of k-points may change the gradient by up to a quarter, or by 0.04 × 10²¹ V/m² where it is small.", "The remaining notes are on the crystal's structure and ground state.", "DFT often gives a metal weak moments that the real one lacks, so this one's may not be real."]}, "run_times": {"this_property": ["r²SCAN single point with electric field gradients, 2 runs (20 atoms, spin-polarised): 61 s (256 k-points) and 2.1 min (578 k-points) on 16 vCPUs (AMD EPYC)."]}}